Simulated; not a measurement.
{"property": "XPS core-level shifts at a defect", "host": "monoclinic ZrO₂", "formula": "ZrO2", "space_group": "P2_1/c", "defect": "Ta on a site of Zr", "symbol": "Ta_Zr(+1)", "charge": 1, "series": ["Core-level shifts of the host's atoms around a guest on a site of Zr in monoclinic ZrO₂"], "method": "Every value is calculated by DFT, and not measured, in the plane-wave PAW program VASP 6.6.1. The cell has 144 sites, on a lattice from r²SCAN in our DFT code, with one mean-value k-point, a cutoff of 410 eV and the PAW files O, Ta_pv and Zr_sv. The start is the lowest state of this charge in an earlier search of many sites, shapes and spins, in r²SCAN and HSE06. Its relaxation is in the meta-GGA r²SCAN, as a closed shell. That state's bonds, charges and core levels are used to choose at most three atoms, within 5.5 Å of the defect. On that structure, r²SCAN, the screened hybrid HSE06 and the GGA PBEsol give each one's binding energy as the difference of two total energies (ΔSCF), without and with a whole core hole. Its electron leaves the cell, the valence electrons relax, and the atoms and the other core electrons are held. The hole has no spin, and there is no spin–orbit coupling. Such an energy holds a constant of the PAW file, so only its shift is given, from a reference in the same supercell. Our own code aligns each cell with the perfect one by its far atoms' core levels, and takes out the potential of a charged defect's images, as Kumagai and Oba's point charges (Phys. Rev. B 89, 195205) in the crystal's calculated static permittivity. Bader charges are from critic2, with the smooth valence density summed in the whole density's basins, so they can differ from all-electron ones. The warm-ups start from neutral atoms' density, which in a charged cell draws a harmless warning from VASP's mixer (BRMIX).", "definitions": "A positive shift is to a higher binding energy. It's that between two peaks of one sample, with one Fermi level, in the limit of few defects. A defect that moves the Fermi level also moves all the peaks together, which isn't counted. A charged defect's own potential is counted, with no screening by free carriers or by a nearby defect of the other sign. The initial-state part is from the Kohn–Sham core level in the ground state, and the screening part is the rest, which is negative where the electrons screen the hole better than at the reference. The final state is the one that an SCF with a closed shell reached, and there are no satellites, widths or intensities. Few atoms lie beside a dilute defect, so a shift doesn't show that its peak could be seen. A small v is a vacancy.", "lab_check": "This method missed its lab check, whose mark was a mean miss of 25%. On 36 shifts of a host's atom with one or two known bonds changed, r²SCAN's mean miss was 0.63 eV, or 56% of the measured shifts' mean size (59% in HSE06 and 52% in PBEsol). Of the 34 that were measured at 0.3 eV or more, it gave 33 the right sign and 1 almost no shift, but it gave the smaller shift of Si–H in silicon the wrong sign. All are lines of O, C, Si, Ge or As, so no metal's line was checked, and none was measured at a lone defect in a bulk crystal. They are of the same bond at a surface, at an interface or in a film, where its strain, screening and charge differ. Our shift was too large in 13 of the 14 where our defect was charged (mostly O–H), and too small in 15 of the 22 where it was neutral. On 6 shifts between two forms of a guest, mostly in heavily doped or implanted samples, r²SCAN's mean miss was 2.55 eV (89%), with every sign right. Most of that miss is from two shifts in SiO₂ between forms of opposite charge, which it made about 2.5 times too large.", "known_error": "In our tests in r²SCAN, a cell about twice as large moved 35 shifts at 16 charged defects by a mean 0.02 eV (1.5% of their mean size) and at most 0.08, and 12 shifts at 6 neutral ones by a mean 0.04 eV (6%) and at most 0.15, at a deep defect in silicon. A cutoff of 600 eV with harder PAW files for the light elements moved 20 shifts by a mean 0.01 eV (0.7%). Like atoms' core levels in the perfect cells differ by up to 0.04 eV, and mostly by under 0.01, so a shift of under 0.1 eV means little. Searching 61 defects again, with three times the random moves, found a lower state at 7 of their 183 stable charges (4%).", "notes": ["Ta's own line isn't given, as this defect is the reference for Ta's other forms in this crystal."], "lines": [{"line": "O 1s", "atom": "O2", "which": "the O whose bonds the defect changes most, or one of several such, which is on or near a site of its own, 1.9 Å from the nearest part of the defect", "neighbours_in_r²SCAN": "1 Ta at 1.94 Å and 2 Zr at 2.15 to 2.23 Å", "Bader_charge_in_r²SCAN_e": -1.25, "against": "the line of O on the same kind of site in the perfect crystal", "shift_eV": {"r²SCAN": 0.63, "HSE06": 0.66, "PBEsol": 0.6}, "shift_from_the_mean_line_of_all_its_sites_eV": {"r²SCAN": 0.41, "HSE06": 0.41, "PBEsol": 0.37}, "agreement_between_methods": "The three methods agree on the sign. They span 0.06 eV, or 10% of their mean size.", "parts_in_r²SCAN_eV": {"initial_state": 0.69, "screening": -0.06}, "alignment_and_images_included_in_r²SCAN_eV": 0.09, "reference_sites_in_r²SCAN": [{"share": 0.5, "neighbours": "4 Zr at 2.15 to 2.27 Å", "Bader_charge_e": -1.36, "shift_from_the_mean_eV": 0.22}, {"is_this_atom's": true, "share": 0.5, "neighbours": "3 Zr at 2.05 to 2.16 Å", "Bader_charge_e": -1.3, "shift_from_the_mean_eV": -0.22}]}, {"line": "Zr 3d", "atom": "Zr17", "which": "of the Zr at and around the defect, the one with the largest initial-state shift, which is on or near a site of its own, 3.9 Å from the nearest part of the defect", "neighbours_in_r²SCAN": "7 O at 2.05 to 2.25 Å", "Bader_charge_in_r²SCAN_e": 2.67, "against": "the line of Zr in the perfect crystal", "shift_eV": {"r²SCAN": 0.24, "HSE06": 0.26, "PBEsol": 0.24}, "agreement_between_methods": "The three methods agree on the sign. They span 0.02 eV, or 8% of their mean size.", "parts_in_r²SCAN_eV": {"initial_state": 0.25, "screening": -0.01}, "alignment_and_images_included_in_r²SCAN_eV": 0.08, "reference_sites_in_r²SCAN": [{"neighbours": "7 O at 2.05 to 2.27 Å", "Bader_charge_e": 2.66}]}], "structure_in_r²SCAN": {"shape": "One Ta lies on a 7-fold site of Zr, with 7 O at 1.94 to 2.22 Å.", "largest_force_eV_per_Å": 0.03, "triplet_above_the_closed_shell_at_this_structure_and_k_point_eV": 4.17, "nearest_and_most_shifted_atoms": {"columns": "atom, x, y and z (Å from the defect's middle), Bader charge (e), and initial-state shift (eV; O 1s and Zr 3d) from its own site in the perfect crystal, or for one of the defect's own atoms from its reference", "rows": ["Ta1 0.000 0.000 0.000 +2.94 –", "O2 -1.159 -1.395 0.688 -1.25 +0.69", "O3 -1.614 1.106 -0.273 -1.26 +0.50", "O4 0.629 1.434 1.329 -1.32 +0.45", "O5 1.514 -1.059 -0.925 -1.32 +0.46", "O6 -0.724 -0.625 -1.840 -1.27 +0.44", "O7 1.109 -1.005 1.606 -1.33 +0.36", "O8 1.060 1.531 -1.216 -1.34 +0.26", "Zr9 -2.473 0.455 -2.214 +2.67 +0.23", "Zr10 0.436 -2.165 -2.633 +2.67 +0.23", "Zr11 -0.414 -2.157 2.644 +2.66 +0.21", "Zr12 2.260 -2.603 0.420 +2.66 +0.15", "Zr13 2.241 2.626 0.401 +2.66 +0.17", "Zr14 2.684 0.468 -2.222 +2.66 +0.15", "Zr15 1.819 0.454 3.046 +2.67 +0.17", "O16 3.445 1.148 -0.329 -1.30 +0.17", "Zr17 -2.898 2.636 0.434 +2.67 +0.25"]}, "primitive_cell_Å": ["5.1534 0.0000 -0.0098", "0.0000 5.2249 0.0000", "-0.8617 0.0000 5.2606"], "supercell_matrix": [[-1, -2, -1], [1, -2, 1], [-2, 1, 1]], "nearest_image_Å": 12.5}, "run_times": ["r²SCAN relaxation in VASP, with core levels and a triplet's single point (144 atoms): 1,235 s on 16 vCPUs (Intel Xeon).", "r²SCAN relaxation of the perfect cell in VASP, with core levels and Bader charges (144 atoms): 405 s on 16 vCPUs (AMD EPYC).", "r²SCAN single point in VASP, and its Bader charges in critic2, 2 runs (144 atoms): 312 to 333 s each on 16 vCPUs (AMD EPYC).", "r²SCAN single points without a core hole and with each, in VASP, from a semilocal warm-up, 3 runs (144 atoms): 577 to 1,002 s each on 16 vCPUs (AMD EPYC).", "HSE06 single point without a core hole, in VASP, from a semilocal warm-up, 2 runs (144 atoms): 1,105 to 1,351 s each on 16 vCPUs (AMD EPYC).", "HSE06 single point with a core hole, in VASP, from a semilocal warm-up, 5 runs (144 atoms): 962 to 1,298 s each on 16 vCPUs (AMD EPYC, Intel Xeon).", "PBEsol single points without a core hole and with each, in VASP, from a semilocal warm-up, 3 runs (144 atoms): 239 to 523 s each on 16 vCPUs (AMD EPYC, Intel Xeon).", "PBEsol single point without a core hole, in VASP, from a semilocal warm-up (144 atoms): 140 s on 16 vCPUs (AMD EPYC)."]}